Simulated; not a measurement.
{"formula": "Mg3Ag2In", "space_group": "P4/mmm", "property": "plasma frequency and Fermi velocity", "method": {"name": "r²SCAN", "program": "The DFT code and BoltzTraP2 26.3.1", "known_error": "In our tests on 28 metals, its plasma frequencies missed the measured ones by 13% in the median and were mostly too high, most of all in the magnets Fe and FeSn, at 1.7 and 2.6 times the measured."}, "notes": ["BoltzTraP2 interpolated the bands from 2730 irreducible k-points. The sums over the Fermi surface are at 300 K, without spin–orbit coupling. The plasma frequency is Drude's, unscreened. All electrons are taken to have one mean free path λ, which isn't calculated. Correlations that make electrons heavier are left out."], "structure": {"cell": {"a": 3.31, "c": 10.693}, "sites": [["Mg", "1a", 0, 0, 0], ["Mg", "2g", 0, 0, 0.3073], ["Ag", "2h", 0.5, 0.5, 0.1529], ["In", "1d", 0.5, 0.5, 0.5]], "relaxed_in": "r²SCAN", "starting_structure": "a calculated one from the Alexandria database"}, "values": {"plasma_frequency_eV": 7.71, "rms_fermi_velocity_1e5_m_per_s": 12.3, "resistivity_times_mean_free_path_1e-16_ohm_m2": 10.6, "lowest_plasma_frequency_eV": 7.6, "highest_plasma_frequency_eV": 7.77, "resistivity_times_mean_free_path_along_best_axis_1e-16_ohm_m2": 10.5, "resistivity_times_mean_free_path_along_worst_axis_1e-16_ohm_m2": 10.8}, "ground_state": {"method": "r²SCAN", "program": "dft", "energy_above_hull_meV_per_atom": 6, "magnetic_order": "none"}, "notes_on_the_results": {"notes": ["The plasma frequency is 7.77 eV in the ab plane and 7.60 along c, with a root mean square of 7.71. On their own k-mesh, these sums have 0.30 states per eV and atom at the Fermi level.", "The resistivity times λ is 10.5 × 10⁻¹⁶ Ω m² in the ab plane and 10.8 along c, with a harmonic mean of 10.6."]}, "run_times": {"this_property": ["r²SCAN single point with band energies, 2 runs (6 atoms, 392 k-points): 10 s (bands at 72 k-points) and 16 s (bands at 180 k-points) on 4 vCPUs (AMD EPYC).", "r²SCAN single point with band energies, 8 runs (6 atoms, 392 k-points): from 7 s (bands at 424 k-points) to 15 s (bands at 1,365 k-points) on 16 vCPUs (AMD EPYC), summing to 83 s.", "BoltzTraP2, band interpolation and Boltzmann transport, 5 runs (6 atoms): from 7 s (4 bands, 72 irreducible k-points) to 63 s (5 bands, 2,730 irreducible k-points) on 4 vCPUs (AMD EPYC), summing to 1.8 min.", "Together these used 31 vCPU-minutes."]}}